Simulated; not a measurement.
{"formula": "YZnPO", "space_group": "R-3m", "property": "point defect", "of": {"defect": "F on O's site"}, "method": {"name": "HSE06 supercell at one k-point, with the atoms held where r²SCAN left them after a search in PBEsol, and corrected for its size", "program": "VASP 6.6.1, with our DFT code for the band gap and the permittivities, and pydefect 0.10.1 for the correction", "known_error": "Twenty donors' levels were 0.13 eV from measured ones on average, but the eight deeper than 0.1 eV were 0.3 off and the worst 1.2."}, "notes": ["Charges from +1 to −1 were calculated, in a supercell of 56 atoms whose images lie 10.3 Å apart. There, at one mean-value k-point, away from Γ, VASP relaxed ten defect structures with PBEsol, and then, with r²SCAN, the best at each charge that the defect held. A relaxation stops, often at its first step in the second functional, once it is predicted to gain under 4 meV more in the first or 8 meV in the second, and that gain is counted. One that runs out of steps may have up to 50 meV left. The size correction (after Kumagai and Oba) uses a static permittivity of 16 to 21 by axis.", "Only the nearest neighbours are listed, so longer bonds may be left out.", "The remaining notes are on the crystal's structure and ground state.", "The gap in r²SCAN is typically 20 to 30% too narrow, by our tests."], "caution": "Some of these results are doubtful; see the notes after them.", "structure": {"cell": {"a": 3.875, "c": 30.299}, "sites": [["Y", "6c", 0, 0, 0.1203], ["Zn", "6c", 0, 0, 0.3037], ["P", "6c", 0, 0, 0.3877], ["O", "6c", 0, 0, 0.1945]], "relaxed_in": "r²SCAN", "starting_structure": "a calculated one from the Materials Project"}, "values": {"host_band_gap_eV": 2.04, "stable_charges": null, "transition_levels": [{"charges": "+1/-1", "above_valence_band_eV": null, "below_conduction_band_eV": null}]}, "ground_state": {"method": "r²SCAN", "program": "our DFT code", "energy_above_hull_meV_per_atom": 0, "magnetic_order": "none"}, "notes_on_the_results": {"notes": ["VASP then ran HSE06 on two of the defect's structures and on the perfect cell, with the atoms held. Those are the states that were stable in r²SCAN or might become so, and the hybrid hasn't tested any other charge. The valence-band top is the perfect cell's highest level, moved by r²SCAN's step from its k-point to the true top, and the gap of 2.0 eV is HSE06's by our DFT code.", "As the Fermi level rises through the gap, the defect's charge seems to go from +1 to −1. (+1/−1) isn't settled: at a charge of 0, not every starting structure settled in the search for a distortion that traps its electron. Whatever that state's energy, the charges +1 and −1 cross 1.80 eV above the valence-band top and 0.24 eV below the conduction-band bottom, so the donor level is at least that deep. The charge of −1 may not be stable at all, since the state at a charge of 0 may lie lower.", "Counting from the valence-band top, the study from r²SCAN's energies, in the same gap, has (+1/−1) unsettled at 1.79 eV. Not all of that study's levels are settled.", "At a charge of +1, it has 4 Y at 2.40 to 2.47 Å and 3 O at 2.73 to 2.76 Å, where O had 4 Y at 2.25 to 2.31 Å and 3 O at 2.80 Å. At a charge of −1, it has 4 Y at 2.33 to 2.71 Å and 3 O at 2.70 to 2.73 Å, where O had 4 Y at 2.25 to 2.31 Å and 3 O at 2.80 Å.", "Not every starting structure settled in the search for a distortion that traps an electron at a charge of +1, so a lower state at a charge of 0 may have been missed.", "The remaining notes are on the crystal's structure and ground state.", "Learned potentials relaxed some other structures of this formula and put them higher, and DFT didn't calculate them, so one may still be lower."]}, "run_times": {"this_property": ["Our DFT code, r²SCAN single point (8 atoms, 100 k-points): 6 s on 4 vCPUs (AMD EPYC).", "Our DFT code, HSE06 single point with band energies (8 atoms, 100 k-points, bands at 2 k-points): 32 s on 16 vCPUs (AMD EPYC).", "Our DFT code, r²SCAN single point with band energies (8 atoms, 169 k-points, bands at 4 k-points): 7 s on 4 vCPUs (AMD EPYC).", "Our DFT code, r²SCAN DFPT Γ-point phonons, permittivity and Born charges with their ground state (8 atoms, 121 k-points, further k-points of its own for the field's response): 25 s on 16 vCPUs (AMD EPYC).", "pydefect, finite-size charge corrections, 15 runs: 2 to 3 s each on 4 vCPUs (AMD EPYC), summing to 38 s.", "Its runs, timed or not, include those on the perfect crystal, and the semilocal search for the defect's structures."]}}